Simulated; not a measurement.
{"formula": "ZrTiTe4", "space_group": "C2/m", "property": "plasma frequency and Fermi velocity", "method": {"name": "r²SCAN+rVV10", "program": "The DFT code and BoltzTraP2 26.3.1", "known_error": "In our tests on 28 metals, its plasma frequencies missed the measured ones by 13% in the median and were mostly too high, most of all in the magnets Fe and FeSn, at 1.7 and 2.6 times the measured."}, "notes": ["The sums over the Fermi surface are at 300 K, without spin–orbit coupling. The plasma frequency is Drude's, unscreened. All electrons are taken to have one mean free path λ, which isn't calculated. Correlations that make electrons heavier are left out."], "caution": "Some of these results are doubtful; see the notes after them.", "values": {"plasma_frequency_eV": 2.16, "rms_fermi_velocity_1e5_m_per_s": 4.0, "resistivity_times_mean_free_path_1e-16_ohm_m2": 46.3, "lowest_plasma_frequency_eV": 1.51, "highest_plasma_frequency_eV": 2.48, "resistivity_times_mean_free_path_along_best_axis_1e-16_ohm_m2": 35.5, "resistivity_times_mean_free_path_along_worst_axis_1e-16_ohm_m2": 88.1}, "structure": {"cell": {"a": 14.926, "b": 3.884, "c": 6.754, "beta": 116.72}, "sites": [["Zr", "2a", 0, 0, 0], ["Ti", "2d", 0, 0.5, 0.5], ["Te", "4i", 0.1282, 0, 0.7842], ["Te", "4i", 0.3683, 0, 0.6917]], "relaxed_in": "r²SCAN+rVV10", "starting_structure": "a calculated one from the Alexandria database"}, "ground_state": {"method": "r²SCAN+rVV10", "program": "dft", "energy_above_hull_meV_per_atom": 15, "magnetic_order": "none"}, "notes_on_the_results": {"notes": ["The plasma frequency is 2.48 eV along c, 2.36 along b and 1.51 normal to the bc plane, with a root mean square of 2.16. On their own k-mesh, these sums have 0.32 states per eV and atom at the Fermi level.", "The resistivity times λ is 35.5 × 10⁻¹⁶ Ω m² along c, 39.5 along b and 88.1 normal to the bc plane, with a harmonic mean of 46.3.", "A check of the slopes at some points suggests that the interpolation makes the plasma frequency about 4% too low."]}, "run_times": {"this_property": ["r²SCAN+rVV10 single point with band energies, 22 runs (6 atoms, 240 k-points): from 8 s (bands at 320 k-points) to 63 s (bands at 2,088 k-points) on 16 vCPUs, summing to 7.7 min.", "BoltzTraP2, band interpolation and Boltzmann transport, 4 runs (6 atoms, 6 bands): from 3 s (121 irreducible k-points) to 30 s (2,576 irreducible k-points) on 4 vCPUs (AMD EPYC), summing to 42 s.", "BoltzTraP2, band interpolation and Boltzmann transport, 2 runs (6 atoms, 6 bands): 2.4 min (7,676 irreducible k-points) and 18 min (16,704 irreducible k-points) on 32 vCPUs (Intel Xeon).", "Together these used 13 vCPU-hours."]}}